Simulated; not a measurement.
{"formula": "Ca4Mg3In", "space_group": "R-3m", "property": "Bader charges", "method": {"name": "r²SCAN, with Bader's analysis of the density", "program": "our DFT code", "known_error": "In our tests on over 100 crystals, our DFT code's and VASP's mean charges of an element differed by 0.01 e in the median, and by about 0.3 e at most, in perchlorates, where our DFT code's match a calculation with all the electrons."}, "notes": ["Sites are numbered by element in the order of the structure's list, and are given only where an element's atoms differ by 0.05 e or more.", "A Bader charge is not an oxidation state: in a salt it's usually smaller, and in an alloy it also counts how the atoms share the space.", "Our own script averages the atoms' charges, and gives any maximum of the density on a bond between two like atoms of a non-metal or metalloid to those atoms.", "Electrons between the atoms, as in an electride, count as an atom's unless the density has a maximum there."], "values": {"mean_charges_e": {"Ca": 1.23, "Mg": -0.93, "In": -2.13}, "charges_of_unlike_sites_e": {"Mg1": -1.1, "Mg2": -0.85}, "mean_basin_volumes_Å3": {"Ca": 17.5, "Mg": 39.6, "In": 53.1}}, "structure": {"cell": {"a": 5.54, "c": 27.304}, "sites": [["Ca", "6c", 0, 0, 0.1278], ["Ca", "6c", 0, 0, 0.3781], ["Mg", "3a", 0, 0, 0], ["Mg", "6c", 0, 0, 0.2533], ["In", "3b", 0, 0, 0.5]], "relaxed_in": "r²SCAN", "starting_structure": "a calculated one from the Alexandria database"}, "ground_state": {"method": "r²SCAN", "program": "our DFT code", "energy_above_hull_meV_per_atom": 40, "magnetic_order": "none"}, "run_times": {"this_property": ["Our DFT code, r²SCAN single point with Bader charges (8 atoms, 392 k-points): 17 s on 4 vCPUs (AMD EPYC)."]}}